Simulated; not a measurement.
{"material": "MoPt2", "structure_type": "space group Immm", "space_group": "Immm (71)", "method": "Plane-wave PAW DFT, on a perfect, fully ordered crystal. r²SCAN, PBEsol and RPBE each relaxed it at 0 K within its space group, and searched its primitive cell for a lower electronic or magnetic state. Each keeps its own lattice. The main method is r²SCAN, whose lattice and moments any further method takes, with no such search. Spin–orbit coupling is left out unless it's named. The linearised Boltzmann equation was solved with harmonic phonons and their couplings from density-functional perturbation theory. It leaves out thermal expansion, anharmonicity, defects, and scattering by other electrons or by spins. A mean resistivity is that of the mean conductivity. A mean free path is the Fermi surface's ρλ over the resistivity, unless it's weighted by the current.", "lab_check": "This method missed its lab check. At room temperature the main method differed from the measured phonon-limited resistivities of 10 compounds by a factor of 1.6 on average (7 too low). Studies of one compound can differ by 70%. It differed from 16 less certain values, most of which include defects' resistance, by a factor of 1.9 on average (15 too low).", "conventional_cell_by_method": {"r²SCAN": {"a_A": 2.76, "b_A": 3.9544, "c_A": 8.3083}, "PBEsol": {"a_A": 2.746, "b_A": 3.9318, "c_A": 8.2628}, "RPBE": {"a_A": 2.794, "b_A": 3.9914, "c_A": 8.4025}}, "primitive_cell_in_r²SCAN": {"vectors_A": [[-1.38, 1.9772, 4.1542], [1.38, -1.9772, 4.1542], [1.38, 1.9772, -4.1542]], "fractional_sites": [["Mo", 0.0, 0.0, 0.0], ["Pt", 0.3367, 0.3367, 0.0], ["Pt", 0.6633, 0.6633, 0.0]]}, "doubts": ["Some of these results are doubtful; see the notes after them."], "by_method": {"PBEsol": {"resistivity_uohm_cm": {"295 K": {"along a": 8.66, "along b": 16.6, "along c": 24.2, "mean": 13.8}, "373 K": {"along a": 11.1, "along b": 21.3, "along c": 31.2, "mean": 17.8}, "673 K": {"along a": 20.3, "along b": 38.8, "along c": 57.5, "mean": 32.5}}, "at_295_K": {"mean_free_path_nm": {"along a": 5.73, "along b": 6.4, "along c": 6.06}, "current_weighted_mean_free_path_nm": {"along a": 8.23, "along b": 6.92, "along c": 6.78}}, "on_the_0_K_Fermi_surface": {"electron_phonon_coupling": 0.457, "transport_coupling": {"along a": 0.705, "along b": 0.432, "along c": 0.45}, "log_mean_phonon_meV": 16.6, "squared_plasma_energy_eV2": {"along a": 63.8, "along b": 26.7, "along c": 19.6}}}}, "no_result_at_295_K": {"r²SCAN": "Its harmonic phonons have imaginary modes, of up to 11i meV, beside which the resistivity has no converged value. With any such modes left out, the bulk's mean came to 16 µΩ cm at 295 K, which may be far off.", "RPBE": "Its harmonic phonons have imaginary modes, of up to 6.1i meV, beside which the resistivity has no converged value. With any such modes left out, the bulk's mean came to 19.1 µΩ cm at 295 K, which may be far off.", "r²SCAN with spin–orbit coupling": "Its harmonic phonons have imaginary modes, of up to 9.1i meV, beside which the resistivity has no converged value. With any such modes left out, the bulk's mean came to 20.1 µΩ cm at 295 K, which may be far off."}, "no_result_at_373_K": {"r²SCAN": "Its harmonic phonons have imaginary modes, of up to 11i meV, beside which the resistivity has no converged value. With any such modes left out, the bulk's mean came to 20.5 µΩ cm at 373 K, which may be far off.", "RPBE": "Its harmonic phonons have imaginary modes, of up to 6.1i meV, beside which the resistivity has no converged value. With any such modes left out, the bulk's mean came to 24.7 µΩ cm at 373 K, which may be far off.", "r²SCAN with spin–orbit coupling": "Its harmonic phonons have imaginary modes, of up to 9.2i meV, beside which the resistivity has no converged value. With any such modes left out, the bulk's mean came to 25.9 µΩ cm at 373 K, which may be far off."}, "no_result_at_673_K": {"r²SCAN": "Its harmonic phonons have imaginary modes, of up to 11i meV, beside which the resistivity has no converged value. With any such modes left out, the bulk's mean came to 37.9 µΩ cm at 673 K, which may be far off.", "RPBE": "Its harmonic phonons have imaginary modes, of up to 6.9i meV, beside which the resistivity has no converged value. With any such modes left out, the bulk's mean came to 44.1 µΩ cm at 673 K, which may be far off.", "r²SCAN with spin–orbit coupling": "Its harmonic phonons have imaginary modes, of up to 9.4i meV, beside which the resistivity has no converged value. With any such modes left out, the bulk's mean came to 48.1 µΩ cm at 673 K, which may be far off."}, "mean_resistivity_at_295_K": {"over_copper's_in_the_same_functional": {"PBEsol": 8.53}}, "notes_on_the_results": {"doubts": ["Its lattice has imaginary harmonic phonons at 295 K in r²SCAN, RPBE and r²SCAN with spin–orbit coupling, of up to 11i meV. Whether the real crystal keeps this structure wasn't calculated."]}, "run_times": ["r²SCAN relaxation of the crystal, with a search for lower electronic states, in the DFT code (3 atoms): 952 s on 32 vCPUs (Intel Xeon).", "PBEsol relaxation of the crystal, with a search for lower electronic states, in the DFT code (3 atoms): 328 s on 32 vCPUs (Intel Xeon).", "RPBE relaxation of the crystal, with a search for lower electronic states, in the DFT code (3 atoms): 221 s on 32 vCPUs (AMD EPYC).", "r²SCAN phonons and phonon-limited resistivity, in the DFT code, 2 runs (3 atoms): 6,474 to 9,291 s each on 32 vCPUs (AMD EPYC 9755, Intel Xeon).", "PBEsol phonons and phonon-limited resistivity, in the DFT code (3 atoms): 240 s on one H100.", "RPBE phonons and phonon-limited resistivity, in the DFT code (3 atoms): 1,089 s on 32 vCPUs (AMD EPYC).", "r²SCAN with spin–orbit coupling phonons and phonon-limited resistivity, in the DFT code (3 atoms): 32,954 s on 32 vCPUs (Intel Xeon).", "PBEsol phonons and phonon-limited resistivity, in the DFT code (3 atoms): 3,821 s on 32 vCPUs (Intel Xeon).", "RPBE phonons and phonon-limited resistivity, in the DFT code (3 atoms): 114 s on one H100.", "r²SCAN with spin–orbit coupling phonons and phonon-limited resistivity, in the DFT code (3 atoms): 1,670 s on one H100.", "r²SCAN phonons and phonon-limited resistivity, in the DFT code (3 atoms): 1,707 s on one H100."]}